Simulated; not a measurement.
{"formula": "Sr2PaP3", "space_group": "C2/m", "property": "spin–orbit splittings at the band edges", "method": {"name": "r²SCAN with spin–orbit coupling", "program": "dft", "known_error": "In our tests on 11 semiconductors with no atom heavier than tellurium, r²SCAN's split-off energies were typically 5% under the measured ones (in Carrier and Wei, arXiv:cond-mat/0403409), while its gaps are usually too narrow, and its spin splittings have had only one test against measurement (Sakano et al., arXiv:1205.3005)."}, "notes": ["The bands, and so the gap, were made self-consistent with spin–orbit coupling, with no atom moved.", "The crystal has an inversion, which with time reversal keeps every level twofold, so no band's spins are split.", "Coordinates of k are in the reciprocal axes of the conventional cell.", "The remaining notes are on the crystal's structure and ground state.", "Few compounds of Pa have been made, so a missing competing phase is likelier than usual.", "The gap in r²SCAN+rVV10 is typically 20 to 30% too narrow, by our tests."], "values": {"r²SCAN_gap_without_the_coupling_eV": 1.25, "r²SCAN_gap_with_the_coupling_eV": 1.22, "valence_top_at": "near k = (0.5, 0.42, −0.42)", "conduction_bottom_at": "zone-boundary point k = (0, 1, 0)", "valence_spin_splitting_meV": 0, "valence_spin_splitting_coefficient_α_eV_Å": 0, "conduction_spin_splitting_meV": 0, "conduction_spin_splitting_coefficient_α_eV_Å": 0}, "structure": {"cell": {"a": 7.295, "b": 12.633, "c": 7.352, "beta": 109.41}, "sites": [["Sr", "2a", 0, 0, 0], ["Sr", "2d", 0, 0.5, 0.5], ["Sr", "4g", 0, 0.3387, 0], ["Pa", "4h", 0, 0.1677, 0.5], ["P", "4i", 0.2136, 0, 0.7194], ["P", "8j", 0.2461, 0.1802, 0.2807]], "relaxed_in": "r²SCAN+rVV10", "starting_structure": "a calculated one from the Alexandria database"}, "ground_state": {"method": "r²SCAN+rVV10", "program": "dft", "energy_above_hull_meV_per_atom": 0, "magnetic_order": "none"}, "notes_on_the_results": {"notes": ["Without the coupling, neither edge is a threefold level that lies clear of the other bands, so no split-off energy is given."]}, "run_times": {"this_property": ["r²SCAN single point, 2 runs (12 atoms): 22 s (32 k-points) and 42 s (5×5×5 k-mesh) on 4 vCPUs (Intel Xeon).", "r²SCAN single point with band energies (12 atoms, 32 k-points, bands at 79 k-points): 13 s on 16 vCPUs (Intel Xeon).", "r²SCAN single point with band energies (12 atoms, 32 k-points, bands at 41 k-points): 29 s on 4 vCPUs (Intel Xeon).", "r²SCAN+SOC single point with band energies (12 atoms, 32 k-points, with a search for the band edges over many further k-points): 21 s on 16 vCPUs (Intel Xeon).", "Together these used 15 vCPU-minutes."]}}